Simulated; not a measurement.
{"formula": "As2TeSe2", "space_group": "C2/m", "property": "Seebeck coefficient against doping and temperature", "of": {"carriers": "holes"}, "method": {"name": "Boltzmann equation at a constant relaxation time, on HSE06's bands with spin–orbit coupling, as our own script fitted them to its levels and r²SCAN's", "program": "The DFT code and BoltzTraP2 26.3.1", "known_error": "In our tests on 16 doped crystals with gaps under 1 eV in r²SCAN, it missed 66 measured coefficients by 20 μV/K in the median, and nine in ten by under 70. Our checks add no k-points between the lines that a note describes, so a value can occasionally be off by several times what they show, above all where many bands cross near an edge, as in a supercell."}, "notes": ["Each mass is that of one parabolic band with as many holes and the same conductivity or Seebeck coefficient. Those are of the holes alone, and count the undoped crystal's own among them.", "The values without an axis are for grains of all orientations side by side. In so low a symmetry the axes are the conductivity's principal ones, which are found anew at each doping and temperature.", "While one sign of carrier conducts, the coefficient depends on how the relaxation time changes with energy, and not on its length. The second set of values has scattering in proportion to the density of states, which in doped crystals missed measurements by more, nearly always falling short, and sometimes had the wrong sign.", "The highest power factor is sought among the dopings of 10¹⁷ to 10²¹ per cm³ that give the coefficient the carriers' own sign, and leave the Fermi level within 0.5 eV of the gap.", "Doping only moves the Fermi level in the static crystal's bands, which is crude at 10²¹ per cm³. Phonon drag and polarons are left out, and whether the crystal can be so doped or so heated isn't calculated.", "The remaining notes are on the crystal's structure and ground state.", "Without spin–orbit coupling, a narrow gap in r²SCAN+rVV10 of a compound of Sb, Te, Hg or Tl can be too wide as well as too narrow."], "caution": "Some of these results are doubtful; see the notes after them.", "values": {"net_doping_per_cm3": [1e+18, 1e+19, 1e+20, 1e+21], "seebeck_coefficient_microvolt_per_K": {"300 K": [477, 290, 151, 51], "600 K": [629, 433, 249, 103], "900 K": [286, 498, 312, 144]}, "seebeck_coefficient_with_scattering_by_density_of_states_microvolt_per_K": {"300 K": [360, null, null, 24], "600 K": [500, 305, null, 43], "900 K": [null, 363, 200, 71]}, "seebeck_coefficient_by_axis_microvolt_per_K": {"best conducting": {"300 K": [null, 268, 127, 49], "600 K": [600, 404, 222, 107], "900 K": [68, 476, 290, 143]}, "second": {"300 K": [505, 319, 171, 57], "600 K": [648, 452, 264, 98], "900 K": [349, 500, 319, 136]}, "third": {"300 K": [498, 312, 173, 47], "600 K": [657, 460, 273, 106], "900 K": [616, 525, 332, 153]}}, "conductivity_over_relaxation_time_1e18_per_ohm_m_s": {"300 K": [0.058, 0.55, 4.3, 23], "600 K": [0.035, 0.34, 3.1, 22], "900 K": [0.04, 0.26, 2.5, 20]}, "conductivity_over_relaxation_time_by_axis_1e18_per_ohm_m_s": {"best conducting": {"300 K": [null, 0.88, 6.0, 26], "600 K": [0.045, 0.44, 3.9, 23], "900 K": [0.052, 0.3, 2.8, 21]}, "second": {"300 K": [0.045, 0.44, 3.9, 25], "600 K": [0.033, 0.32, 3.1, 23], "900 K": [0.043, 0.26, 2.6, 21]}, "third": {"300 K": [0.035, 0.34, 2.9, 19], "600 K": [0.026, 0.26, 2.4, 18], "900 K": [0.026, 0.22, 2.1, 18]}}, "undoped_seebeck_coefficient_microvolt_per_K": {"600 K": -486, "900 K": -363}, "undoped_seebeck_coefficient_with_scattering_by_density_of_states_microvolt_per_K": {"600 K": -710, "900 K": -509}, "undoped_seebeck_coefficient_by_axis_microvolt_per_K": {"best conducting": {"600 K": -681, "900 K": -481}, "second": {"600 K": -365, "900 K": -298}, "third": {"600 K": 568, "900 K": 210}}, "undoped_conductivity_over_relaxation_time_1e18_per_ohm_m_s": {"600 K": 0.0013, "900 K": 0.046}, "undoped_conductivity_over_relaxation_time_by_axis_1e18_per_ohm_m_s": {"best conducting": {"600 K": 0.0023, "900 K": 0.083}, "second": {"600 K": 0.0013, "900 K": 0.042}, "third": {"600 K": 0.00028, "900 K": 0.012}}, "undoped_carriers_of_each_sign_per_cm3": {"600 K": 8000000000000000.0, "900 K": 3.4e+17}, "fermi_level_below_the_valence_band_top_eV": {"300 K": [-0.07, -0.01, 0.07, 0.2], "600 K": [-0.23, -0.11, 0.01, 0.18], "900 K": [-0.42, -0.25, -0.06, 0.16]}, "conductivity_mass_in_electron_masses": {"300 K": [0.48, 0.51, 0.66, 1.2], "600 K": [0.82, 0.82, 0.9, 1.3], "900 K": [1.1, 1.1, 1.1, 1.4]}, "seebeck_mass_in_electron_masses": {"300 K": [0.88, 0.94, 1.3, 1.7], "600 K": [1.4, 1.5, 1.6, 1.9], "900 K": [1.7, 1.7, 1.7, 1.9]}, "highest_power_factor_over_relaxation_time_1e10_W_per_m_K2_s": {"300 K": 10, "600 K": 25, "900 K": 41}, "doping_at_that_power_factor_per_cm3": {"300 K": 2e+20, "600 K": 4e+20, "900 K": 9e+20}, "seebeck_coefficient_at_that_power_factor_microvolt_per_K": {"300 K": 118, "600 K": 148, "900 K": 153}, "gap_of_these_bands_eV": 0.91}, "structure": {"cell": {"a": 14.327, "b": 3.842, "c": 9.507, "beta": 94.86}, "sites": [["As", "4i", 0.1178, 0, 0.4333], ["As", "4i", 0.2952, 0, 0.8632], ["Te", "4i", 0.4738, 0, 0.7213], ["Se", "4i", 0.1373, 0, 0.9653], ["Se", "4i", 0.2662, 0, 0.3298]], "relaxed_in": "r²SCAN+rVV10", "starting_structure": "a calculated one, made by putting other elements into a structure from the Materials Project or the Crystallography Open Database and relaxing it with the learned potential PET-OMat"}, "ground_state": {"method": "r²SCAN+rVV10", "program": "dft", "energy_above_hull_meV_per_atom": 2, "magnetic_order": "none"}, "notes_on_the_results": {"notes": ["The bands are r²SCAN's, corrected by a fit to HSE06's own levels at 51 k-points. Near the edges the fit misses a point that is left out of it by about 8 meV, on average.", "The bands have a gap of 0.91 eV, against a gap of 0.67 eV in r²SCAN with spin–orbit coupling. HSE06 was made self-consistent on a thin k-mesh, which can widen a narrow gap by about 0.05 eV.", "Within 0.3 eV of their top, the valence bands have maxima at a point near k = (0.04, 0, 0.27) (2 valleys), at a point near k = (0, 0.1, 0) (2 valleys, 0.07 eV lower), at a point near k = (1, 0.19, 0) (2 valleys, 0.19 eV lower) and at a point near k = (0, 0.23, 0.5) (2 valleys, 0.25 eV lower). Here k is in the reciprocal axes of the conventional cell. Valleys with a barrier of under 15 meV between them count as one. Where two bands cross, the interpolation can make the crossing look like a valley.", "The sums count the calculated bands' states within 1.2 eV of the band edges, with BoltzTraP2's limit on the Fermi function's argument (fd._FD_XMAX) set to 60. For the second set, our script finds the mean squared velocity at each energy in bins of 0.005 meV, on up to eight randomly shifted k-meshes.", "BoltzTraP2 interpolated the bands from 2,462 k-points that symmetry leaves distinct, and misses further points near the edges by about 1 meV. The crystal's lattice planes lie up to 9.5 Å apart, so each k-point near a band edge was put on a line of 12 across the zone, at right angles to those planes. As a check, the sums were repeated with lines of half as many, and with a Fourier series that is smoother from one line to the next, each time with other random shifts. That changes the given tables of Seebeck coefficients and conductivities by 5% or less, with a coefficient's size taken as at least 86 μV/K and at most 500. Any that it changes by over 5%, or doesn't give, is null, as is an axis's coefficient wherever its conductivity is. So is any mass or power factor that rests on one, or itself changes by over 10%, or whose best doping isn't settled.", "The undoped crystal's own electrons and holes change the coefficient by 10 μV/K or more up to 10¹⁸ per cm³ at 900 K, and the second set's often at heavier doping and lower temperature too. Those values hang on the gap, and on giving electrons and holes the same relaxation time.", "The undoped values hang on the gap, and the coefficient above all on the assumption that electrons and holes have the same relaxation time. At 600 K they hold only for a perfect crystal, since a real one's defects can outnumber so few carriers. At 300 K so few carriers cross the gap that they aren't given."]}, "run_times": {"this_property": ["r²SCAN single point, 2 runs (10 atoms): 8 s (40 k-points) and 13 s (144 k-points) on 4 vCPUs (AMD EPYC).", "r²SCAN single point with band energies (10 atoms, 108 k-points, bands at 158 k-points): 12 s on 16 vCPUs (AMD EPYC).", "r²SCAN single point with band energies, 3 runs (10 atoms, 108 k-points): from 11 s (bands at 11 k-points) to 15 s (bands at 27 k-points) on 4 vCPUs (AMD EPYC), summing to 39 s.", "r²SCAN+SOC single point with band energies, 32 runs (10 atoms, 80 k-points): from 16 s (bands at 10 k-points) to 3.0 min (bands at 95 k-points) on 16 vCPUs, summing to 37 min.", "Gaussian-process model of a hybrid's correction to the bands, 4 runs: 2 s each on 4 vCPUs (AMD EPYC), summing to 8 s.", "HSE06+SOC single point with band energies, 6 runs (10 atoms, 25 k-points, light settings): from 73 s (bands at 6 k-points) to 85 s (bands at 9 k-points) on 32 vCPUs (AMD EPYC), summing to 7.8 min.", "BoltzTraP2, band interpolation and Boltzmann transport (10 atoms, 9 bands, 2,462 irreducible k-points): 77 s on 16 vCPUs (AMD EPYC).", "BoltzTraP2, band interpolation and Boltzmann transport, 2 runs (10 atoms, 9 bands): 69 s (2,140 irreducible k-points) and 72 s (2,462 irreducible k-points) on 4 vCPUs (AMD EPYC).", "BoltzTraP2, band interpolation and search for valleys (10 atoms, 9 bands, 760 irreducible k-points): 24 s on 4 vCPUs (AMD EPYC).", "Together these used 15 vCPU-hours."]}}